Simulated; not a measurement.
{"material": "amorphous Si₇₇B₂₃ oxide", "family": "silicate glasses and oxynitrides", "design": {"base": "Si", "second": "B", "second_percent": 23, "third": null, "third_percent": 0, "fourth": null, "fourth_percent": 0, "nitrogen": 0}, "nominal_atomic_percent": {"B": 7.97, "O": 65.34, "Si": 26.69}, "method": "One cell of this glass, which learned potentials quenched from the melt and DFT then relaxed. One cell's values scatter about the glass's. Springs kept the hot anions from pairing. So fast a quench leaves more disorder than a real glass has, and the composition may really crystallise or unmix. VASP then calculated the cells in r²SCAN+rVV10 at one k-point, without spin. A cell counts as relaxed if no force is over 0.15 eV/Å. A learned potential proposes how the ions follow a strain or a field, and directions in which it slides are pinned. That can leave one cell's modulus a fifth too high. The moduli are Voigt's averages, an upper bound. Neighbours are counted within 1.32 times the cation's usual distance to its three nearest anions, and their means are over the cations. The mean bond length averages each kind of bond's median. The formation energy is from the elements' crystals and molecules, whose runs had their own cutoff and k-meshes, with no correction. The electrons' responses are plain r²SCAN's. The spectrum is of independent electrons on a finer mesh, with the empty bands raised by HSE06's shift. Tauc's line is fitted where α is 30,000 to 200,000 per cm, and no gap is given where it ends well below the cells' lowest transitions. The index is at 633 nm, from ε∞ in a finite field, with that spectrum's dispersion.", "check_against_measurements": {"summary": "Against measurements on dense films and bulk glasses of oxides and oxynitrides, this method's mean error, and its root-mean-square error in a change, were: density 1% low and 5% (45 cases); Young's modulus 18% low and 21% (29 cases); index 1% high and 3% (34 cases); dielectric constant κ 3% low and 37% (76 cases); Tauc gap 13% low and 23% (31 cases, and 1 with no value). Over amorphous materials of all sorts, they were 1% high and 2% for 50 bond lengths, and 1% high and 13% for 53 coordination numbers. No formation energy or thermal conductivity was compared.", "properties": {"density": {"bar": "met", "least_change_taken_as_resolved": "12%"}, "Young's modulus": {"bar": "missed, with an error in a change of 21% (23% among films), against a bar of 11% and 64% for predicting no change", "least_change_taken_as_resolved": "26%"}, "refractive index": {"bar": "missed, with an error in a change of 4.1% among films, against a bar of 3.5% and 19% for predicting no change", "least_change_taken_as_resolved": "7%"}, "dielectric constant κ": {"bar": "missed, with an error in a change of 37% (45% among films), against a bar of 15% and 90% for predicting no change", "least_change_taken_as_resolved": "57%"}, "Tauc gap": {"bar": "missed, with an error in a change of 23%, against a bar of 9% and 39% for predicting no change", "least_change_taken_as_resolved": "26%"}, "mean bond length": {"bar": "missed, with an error in a change of 2.7% among films, against a bar of 2% and 22% for predicting no change", "least_change_taken_as_resolved": "4%"}, "mean coordination number": {"bar": "missed, with an error in a change of 13% (15% among films), against a bar of 10% and 69% for predicting no change", "least_change_taken_as_resolved": "17%"}}}, "caution": "Some of these results are doubtful; see the notes after them.", "atoms_in_the_cell": {"B": 8, "O": 66, "Si": 27}, "density_g_per_cm3": 2.199, "youngs_modulus_gpa": 51.348, "mean_coordination": 3.743, "mean_bond_length_angstrom": 1.576, "formation_energy_ev_per_atom": -2.883, "static_dielectric_constant": 3.738, "refractive_index": 1.472, "tauc_gap_ev": 8.385, "bulk_modulus_gpa": 31.545, "shear_modulus_gpa": 20.895, "electronic_dielectric_constant": 2.144, "hse06_gap_between_levels_at_gamma_ev": 7.209, "failures": [], "structure_from_the_learned_potential": {"cubic_cell_side_angstrom": 11.251, "positions_angstrom": {"B": [[2.941, 3.017, 2.755], [0.023, 3.969, 6.993], [2.219, 11.032, 9.008], [9.0, 1.175, 9.143], [11.056, 0.015, 4.497], [4.732, 0.783, 5.511], [6.004, 8.357, 8.283], [8.439, 3.608, 9.584]], "O": [[10.578, 3.534, 3.914], [4.093, 11.072, 4.802], [0.412, 5.24, 6.706], [4.819, 0.012, 2.155], [10.249, 1.245, 8.602], [10.97, 10.041, 5.121], [0.2, 5.561, 2.344], [2.11, 10.051, 6.161], [6.401, 3.841, 4.223], [1.829, 3.751, 3.0], [7.283, 10.456, 2.153], [4.313, 1.139, 6.772], [10.664, 1.143, 5.151], [5.846, 1.375, 4.991], [6.315, 9.547, 8.904], [11.075, 9.111, 10.249], [0.301, 9.236, 1.666], [7.6, 4.536, 9.029], [8.439, 11.207, 9.39], [8.371, 2.271, 4.801], [6.317, 0.902, 0.249], [5.147, 5.371, 8.241], [1.628, 0.868, 8.587], [5.262, 6.114, 4.98], [0.745, 3.207, 7.872], [6.663, 0.569, 7.601], [8.214, 2.278, 9.342], [3.467, 5.034, 0.482], [0.841, 7.736, 6.018], [0.495, 5.003, 11.018], [4.161, 3.574, 2.458], [2.849, 1.662, 2.81], [8.678, 8.443, 3.177], [0.461, 2.443, 10.349], [10.877, 3.186, 1.401], [8.265, 9.825, 7.175], [7.177, 5.108, 6.471], [9.097, 9.362, 0.722], [0.068, 9.596, 7.721], [1.831, 7.029, 0.653], [5.783, 5.566, 1.595], [4.874, 7.692, 2.904], [9.501, 7.851, 8.444], [6.877, 1.737, 2.662], [8.942, 7.738, 5.806], [0.325, 0.091, 3.237], [7.758, 6.117, 4.12], [6.913, 7.967, 1.251], [4.725, 7.945, 8.191], [10.451, 7.149, 0.58], [3.139, 6.448, 9.614], [2.24, 10.879, 1.39], [6.009, 3.086, 7.406], [7.004, 7.607, 7.699], [3.998, 8.473, 5.221], [0.73, 7.167, 8.552], [6.6, 8.374, 4.773], [2.784, 10.03, 9.409], [2.835, 6.321, 7.121], [4.962, 1.683, 9.321], [10.154, 3.413, 6.422], [3.714, 1.486, 0.294], [9.47, 3.965, 10.412], [2.23, 9.538, 3.594], [4.458, 7.484, 0.362], [5.497, 3.389, 0.118]], "Si": [[6.485, 4.561, 7.829], [6.346, 0.455, 1.818], [8.457, 8.22, 7.273], [0.435, 1.937, 8.821], [5.163, 7.659, 4.488], [7.975, 9.043, 1.828], [3.204, 6.54, 11.198], [8.051, 7.684, 4.454], [3.988, 6.506, 8.256], [5.153, 1.87, 10.897], [3.426, 0.67, 1.659], [10.912, 3.626, 11.093], [5.537, 7.182, 1.526], [5.479, 1.636, 7.801], [9.931, 2.584, 5.046], [10.565, 8.754, 0.489], [6.65, 5.249, 4.947], [3.121, 9.795, 4.929], [7.405, 10.595, 8.308], [10.984, 8.425, 8.794], [6.879, 2.3, 4.18], [1.257, 10.222, 2.486], [0.252, 3.973, 2.689], [1.23, 6.582, 7.111], [0.654, 9.341, 6.238], [4.759, 4.375, 1.18], [0.458, 6.192, 0.868]]}}, "structure_relaxed_by_dft": {"cubic_cell_side_angstrom": 11.28, "positions_angstrom": {"B": [[2.959, 3.011, 2.76], [0.018, 3.982, 6.998], [2.216, 11.068, 9.025], [9.018, 1.182, 9.16], [11.086, 0.019, 4.516], [4.75, 0.783, 5.538], [6.015, 8.391, 8.291], [8.455, 3.623, 9.613]], "O": [[10.605, 3.535, 3.917], [4.116, 11.093, 4.83], [0.416, 5.254, 6.726], [4.839, 11.266, 2.152], [10.271, 1.249, 8.616], [11.003, 10.077, 5.151], [0.223, 5.559, 2.343], [2.118, 10.07, 6.176], [6.419, 3.857, 4.233], [1.826, 3.719, 2.99], [7.31, 10.479, 2.155], [4.332, 1.135, 6.806], [10.679, 1.151, 5.157], [5.852, 1.396, 5.017], [6.324, 9.587, 8.908], [11.103, 9.114, 10.281], [0.307, 9.26, 1.676], [7.611, 4.548, 9.05], [8.457, 11.238, 9.417], [8.383, 2.281, 4.81], [6.335, 0.904, 0.256], [5.163, 5.401, 8.259], [1.624, 0.877, 8.611], [5.28, 6.136, 5.0], [0.732, 3.208, 7.879], [6.697, 0.596, 7.628], [8.242, 2.291, 9.362], [3.484, 5.048, 0.476], [0.84, 7.758, 6.034], [0.495, 5.013, 11.044], [4.171, 3.591, 2.461], [2.901, 1.651, 2.832], [8.701, 8.468, 3.191], [0.446, 2.46, 10.362], [10.9, 3.193, 1.397], [8.279, 9.863, 7.192], [7.194, 5.115, 6.486], [9.128, 9.369, 0.731], [0.079, 9.613, 7.746], [1.843, 7.037, 0.651], [5.798, 5.58, 1.6], [4.892, 7.705, 2.911], [9.521, 7.889, 8.463], [6.873, 1.733, 2.679], [8.962, 7.773, 5.823], [0.33, 0.082, 3.253], [7.769, 6.142, 4.136], [6.936, 7.985, 1.267], [4.733, 7.97, 8.203], [10.492, 7.163, 0.599], [3.157, 6.467, 9.638], [2.245, 10.911, 1.398], [6.004, 3.106, 7.435], [7.021, 7.64, 7.713], [4.007, 8.493, 5.232], [0.724, 7.181, 8.569], [6.614, 8.397, 4.782], [2.784, 10.064, 9.416], [2.839, 6.343, 7.142], [4.984, 1.686, 9.355], [10.177, 3.43, 6.419], [3.733, 1.486, 0.309], [9.485, 3.977, 10.444], [2.245, 9.577, 3.606], [4.476, 7.497, 0.365], [5.508, 3.394, 0.123]], "Si": [[6.497, 4.581, 7.85], [6.366, 0.447, 1.824], [8.475, 8.256, 7.291], [0.427, 1.943, 8.838], [5.174, 7.68, 4.498], [8.002, 9.063, 1.837], [3.22, 6.557, 11.223], [8.07, 7.71, 4.47], [3.996, 6.531, 8.272], [5.17, 1.872, 10.932], [3.446, 0.657, 1.669], [10.929, 3.639, 11.119], [5.555, 7.198, 1.531], [5.496, 1.647, 7.831], [9.946, 2.592, 5.051], [10.601, 8.769, 0.499], [6.665, 5.265, 4.962], [3.136, 9.821, 4.946], [7.423, 10.636, 8.328], [11.012, 8.444, 8.819], [6.886, 2.309, 4.194], [1.264, 10.249, 2.495], [0.253, 3.968, 2.69], [1.23, 6.599, 7.126], [0.659, 9.365, 6.257], [4.774, 4.387, 1.184], [0.469, 6.199, 0.87]]}}, "notes_on_the_results": {"known_limit": "Over the 6 cells of amorphous Si₇₇B₂₃ oxide, 3 of the 48 B atoms have only two neighbours. The learned potential's fast quench often leaves such atoms, so boron's coordination here, and the properties that depend on it, needn't be a real glass's."}, "run_times": ["melt and quench on the learned potential PET-MAD-S 1.6 (with VASP's single points, to correct its pressure), 5 runs (101 atoms): 4,156 to 7,493 s each on 4 vCPUs (AMD EPYC, Intel Xeon).", "r²SCAN+rVV10 relaxation in VASP, 6 runs (98 to 101 atoms): 208 to 460 s each on 16 vCPUs (AMD EPYC, Intel Xeon).", "r²SCAN response to a field in VASP, 4 runs (101 atoms): 721 to 2,018 s each on 16 vCPUs (AMD EPYC, Intel Xeon).", "r²SCAN response to a field in VASP (again, by damped steps, as the Born charges had missed their sum rule), 3 runs (101 atoms): 1,716 to 2,259 s each on 16 vCPUs (AMD EPYC).", "r²SCAN+rVV10 force constants in VASP, 4 runs (101 atoms): 496 to 609 s each on 16 vCPUs (AMD EPYC).", "r²SCAN+rVV10 elastic constants in VASP, 6 runs (98 to 101 atoms): 674 to 1,132 s each on 16 vCPUs (AMD EPYC, Intel Xeon).", "HSE06 levels in VASP, 4 runs (101 atoms): 117 to 190 s each on 16 vCPUs (AMD EPYC, Intel Xeon).", "r²SCAN optical spectrum in VASP, 4 runs (101 atoms): 394 to 609 s each on 16 vCPUs (AMD EPYC).", "melt and quench on the learned potential PET-MAD-S 1.6 (98 atoms): 6,412 s on 4 vCPUs (AMD EPYC)."]}